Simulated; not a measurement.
{"formula": "CaMg2Au4", "space_group": "I4/mmm", "property": "plasma frequency and Fermi velocity", "method": {"name": "r²SCAN", "program": "The DFT code and BoltzTraP2 26.3.1", "known_error": "In our tests on 28 metals, its plasma frequencies missed the measured ones by 13% in the median and were mostly too high, most of all in the magnets Fe and FeSn, at 1.7 and 2.6 times the measured."}, "notes": ["BoltzTraP2 interpolated the bands from 13950 irreducible k-points. The sums over the Fermi surface are at 300 K, without spin–orbit coupling. The plasma frequency is Drude's, unscreened. All electrons are taken to have one mean free path λ, which isn't calculated. Correlations that make electrons heavier are left out."], "structure": {"cell": {"a": 7.003, "c": 5.591}, "sites": [["Ca", "2a", 0, 0, 0], ["Mg", "4d", 0, 0.5, 0.25], ["Au", "8h", 0.2997, 0.2997, 0]], "relaxed_in": "r²SCAN", "starting_structure": "a calculated one from the Alexandria database"}, "values": {"plasma_frequency_eV": 5.44, "rms_fermi_velocity_1e5_m_per_s": 8.76, "resistivity_times_mean_free_path_1e-16_ohm_m2": 16.6, "lowest_plasma_frequency_eV": 5.14, "highest_plasma_frequency_eV": 5.59, "resistivity_times_mean_free_path_along_best_axis_1e-16_ohm_m2": 15.7, "resistivity_times_mean_free_path_along_worst_axis_1e-16_ohm_m2": 19.0}, "ground_state": {"method": "r²SCAN", "program": "dft", "energy_above_hull_meV_per_atom": 5, "magnetic_order": "none"}, "notes_on_the_results": {"notes": ["The plasma frequency is 5.59 eV in the ab plane and 5.14 along c, with a root mean square of 5.44. On their own k-mesh, these sums have 0.29 states per eV and atom at the Fermi level.", "The resistivity times λ is 15.7 × 10⁻¹⁶ Ω m² in the ab plane and 19.0 along c, with a harmonic mean of 16.6."]}, "run_times": {"this_property": ["r²SCAN single point with band energies, 2 runs (7 atoms, 7×7×7 k-mesh): 13 s (bands at 75 k-points) and 19 s (bands at 150 k-points) on 4 vCPUs (AMD EPYC).", "r²SCAN single point with band energies, 25 runs (7 atoms, 7×7×7 k-mesh): from 11 s (bands at 320 k-points) to 28 s (bands at 1,395 k-points) on 16 vCPUs (AMD EPYC), summing to 7.4 min.", "BoltzTraP2, band interpolation and Boltzmann transport, 5 runs (7 atoms, 5 bands): from 11 s (75 irreducible k-points) to 75 s (2,426 irreducible k-points) on 4 vCPUs (AMD EPYC), summing to 2.2 min.", "BoltzTraP2, band interpolation and Boltzmann transport, 2 runs (7 atoms, 5 bands): 4.2 min (6,780 irreducible k-points) and 17 min (13,950 irreducible k-points) on 32 vCPUs.", "Together these used 13 vCPU-hours."]}}